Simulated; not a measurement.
{"material": "amorphous AlScO₃ on In₂AsP", "family": "amorphous insulators on silicon, germanium and other cubic channels", "design": {"channel": "In2AsP", "host": "Al", "guest": "Sc", "share": 0.5, "nitrogen": 0}, "what": "band alignment of amorphous AlScO₃ and In₂AsP(001), as the mean of 10 stacks", "method": "A stack is periodic, with two abrupt interfaces on In₂AsP(001), and has no native oxide, interlayer or hydrogen. No fixed charge is added. Both of the channel's faces end in In. The insulator has just enough extra anions to take the electrons of the faces' cut bonds. The channel is an unstrained, ordered cell of eight atoms, and not a random alloy. The insulator was melted and quenched between the faces by the learned potential PET-MAD, with every mass set to 25 u, under restraints that keep the channel whole, its back bonds free of anions, the anions apart and the film unpolarised. Then r²SCAN relaxed it for up to about eight steps at one k-point, with the channel's inner planes held, and lined up the two sides by the potentials at their atoms. The insulator's edges are medians over 6 cells of the glass alone, which PET-MAD quenched and r²SCAN relaxed. They are from PBE0 with 1/ε∞ of exact exchange, in one snapshot of PET-MAD's zero-point and 300 K vibrations. The channel's edges are HSE06's at r²SCAN's lattice, with the valence edge raised as spin–orbit coupling raises r²SCAN's. The code is our DFT code, but for the channel's lattice and spin–orbit shift and the glass's ε∞, which are VASP's. VASP is version 6.6.1, in our patched build r9 for the channel, and our patched build r10 for the permittivity. Stacks and cells of the glass are tested by their structures, with limits of our own, and those that fail are left out of the means. A stack fails if no chain of bonds leads through its insulator, if it holds a molecule of N₂, or if it partly crystallised. A cell of the glass fails for either of the last two reasons, and also counts as partly crystallised if neighbouring cations' bond-order vectors q₆ overlap by over 0.5 on average. One with a bond between two anions is also run in r²SCAN on 2×2×2 k-points, and fails unless it has a gap of at least 0.5 eV there. Any that fail several tests are counted under only one. The method's own check against measurements was made without these tests. PET-MAD gives forces in two ways, as the gradient of its energy and by a quicker direct prediction, which needn't agree with it. The glass alone was quenched with the gradient. The stacks, and the glasses in the method's own check against measurements, were quenched with the direct forces. On average, the middles of the stacks' films are 89% as dense as the glass. The optical permittivity is from r²SCAN in VASP.", "check_against_measurements": {"summary": "This method failed its check, against internal photoemission from one group on 12 channels and photoemission from seven groups on silicon. Between channels, a change in the insulator's conduction edge over the channel's valence edge was 0.68 eV off (root mean square), where 0.5 was allowed and predicting no change gives 0.70. A change of insulator was 0.69 eV off for electrons, against 0.64, and 0.87 for holes, against 0.92. Without silica, both were about twice as far off as predicting no change. Against internal photoemission, the conduction edges of insulators other than silica lay 0.5 eV too low on silicon, on average, and 0.5 eV too high on germanium. Barriers for holes were 0.7 eV too high on average, and Al₂O₃'s and HfO₂'s on silicon 0.9 to 2.3 eV too high. Nine of the alloy channels weren't compared, SiGe among them. The channel's gap, which the barrier for electrons subtracts, is unchecked, as are the density, the permittivity and the bonds.", "properties": {}}, "caveats": ["The potential feels no long-range field, and it sets where the ions near the interface end up, and so the interface's dipole. Melting eight pairs again in r²SCAN moved their mean barriers by up to 0.7 eV, and the standard errors leave that out.", "A stack has a gap if r²SCAN gives it over 0.3 eV at its one k-point. The others are averaged in, and the mean is unsound if they are the majority.", "By our own rule, a cell is partly crystallised if its cations' strongest Bragg peak is over half a perfect crystal's. Glassy ones have 0.15 to 0.4 of it, and some lie between.", "The hybrid's gaps of these glasses can miss those of real films by about 2 eV either way. Silica's is 9.9 eV against a measured 8.9 (Afanas'ev and Stesmans, 2000)."], "percent_of_stacks_with_a_gap": 100.0, "channel_gap_ev": 0.743, "values": {"electron_barrier_ev": 3.318, "hole_barrier_ev": 2.502, "insulator_gap_ev": 6.564, "density_g_cm3": 3.316, "optical_permittivity": 3.418}, "standard_errors_of_sampling": {"electron_barrier_ev": 0.131, "hole_barrier_ev": 0.123, "insulator_gap_ev": 0.139, "density_g_cm3": 0.032, "optical_permittivity": 0.026}, "standard_deviation_between_stacks_ev": 0.322, "with_the_glass_edges_from": {"r2scan": {"electron_barrier_ev": 2.454, "hole_barrier_ev": 1.234}, "hse06": {"electron_barrier_ev": 2.863, "hole_barrier_ev": 1.997}, "dielectric_dependent_pbe0_at_rest": {"electron_barrier_ev": 3.361, "hole_barrier_ev": 2.633}}, "tests_of_the_structures": {"stacks": {"calculated": 10, "passed": 10}, "cells_of_the_glass": {"calculated": 6, "passed": 6}}, "definitions": "The barrier for holes is the channel's valence edge less the insulator's, and that for electrons is the insulator's conduction edge less the channel's. By our own rule, the glass's valence edge passes over one filled level for every 20 anions, which in oxides usually puts it 0.2 to 0.7 eV under the highest, and with nitrogen can put it further. Its conduction edge passes over up to as many empty levels that are spread over fewer than ten atoms.", "run_times": ["r²SCAN and HSE06 on the channel's crystal in our DFT code (8 atoms): 118 s on 16 vCPUs (AMD EPYC).", "melt and quench of the insulator on the channel with PET-MAD, 10 runs (265 atoms): 601 to 2,097 s each on 16 vCPUs (AMD EPYC, Intel Xeon).", "r²SCAN relaxation of the stack in our DFT code, 10 runs (265 atoms): 243 to 558 s each on 16 vCPUs (AMD EPYC, Intel Xeon).", "melt, quench and vibrations of the glass with PET-MAD, on its energy's gradient, 6 runs (115 atoms): 4,262 to 4,514 s each on 4 vCPUs (AMD EPYC).", "r²SCAN relaxation of the glass in our DFT code, 6 runs (115 atoms): 136 to 219 s each on 16 vCPUs (AMD EPYC, Intel Xeon).", "levels of the glass in our DFT code, once with HSE06 and twice with dielectric-dependent PBE0, 6 runs (115 atoms): 196 to 731 s each on 16 vCPUs (AMD EPYC, Intel Xeon)."]}